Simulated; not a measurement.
{"formula": "SrPt4As6", "space_group": "C2/c", "property": "infrared spectrum", "method": {"name": "r²SCAN, from the harmonic vibrations at Γ and the Born charges", "program": "dft", "known_error": "In our tests of r²SCAN on 200 measured infrared and Raman lines of 41 crystals, half of the frequencies were within 1.6% and nine in ten within 7%, soft ones worst, but no intensity was compared with a measurement."}, "notes": ["By symmetry, the optical modes are 13Ag + 14Bg, seen in Raman spectra alone; and 18Au + 18Bu, seen in infrared spectra alone.", "Only a few kinds of bond are examined in naming a mode's motion, so it may also stretch others.", "The lines are at their harmonic, transverse frequencies. Stability away from Γ wasn't calculated. Intensities are areas, averaged over directions and for a mole of the formula as it's written. A relative one has the largest as 100, and is null where symmetry forbids the line. Brackets give the direction of the field that is absorbed. Only the main shares of the kinetic energy are given.", "The values leave out spin–orbit coupling."], "caution": "Some of these results are doubtful; see the notes after them.", "structure": {"cell": {"a": 8.641, "b": 8.371, "c": 12.042, "beta": 90.9}, "sites": [["Sr", "4e", 0, 0.0941, 0.25], ["Pt", "4a", 0, 0, 0], ["Pt", "4b", 0, 0.5, 0], ["Pt", "8f", 0.2158, 0.2099, 0.7503], ["As", "8f", 0.1157, 0.4809, 0.6918], ["As", "8f", 0.1313, 0.2462, 0.9454], ["As", "8f", 0.2484, 0.3709, 0.4436]], "relaxed_in": "r²SCAN", "starting_structure": "a calculated one from the Materials Project"}, "values": {"infrared_active_lines": 36, "strongest_line_cm-1": null}, "ground_state": {"method": "r²SCAN", "program": "dft", "energy_above_hull_meV_per_atom": 0, "magnetic_order": "none"}, "notes_on_the_results": {"notes": ["In r²SCAN the gap is only 0.27 eV, under the 0.3 eV that we ask of an infrared spectrum. So the spectrum's numbers are only as calculated, and none but the number of lines counts as a value.", "The second strongest line, at 240 cm⁻¹, is 83% as strong as the strongest, so a small error could make them change places.", "The Born charges, as means over directions and each element's atoms, are 2.91 for Sr, −3.01 for Pt and 1.52 for As. A line's dipole needn't follow from the mean Born charges, since their principal values run from −4.71 to −1.72 for Pt and from 0.69 to 2.50 for As.", "The remaining notes are on the crystal's structure and ground state.", "The ground state's band edges weren't searched for again with spin–orbit coupling, so its gap with that may be too wide.", "In r²SCAN, a gap as narrow as this crystal's is often half the real one, or less."]}, "run_times": {"this_property": ["r²SCAN DFPT Γ-point phonons, permittivity and Born charges with their ground state (22 atoms, 96 k-points, further k-points of its own for the field's response): 13 min on 16 vCPUs (Intel Xeon)."]}}